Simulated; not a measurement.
{"material": "Au on Ga₂AsP(110)", "family": "semiconductors under one contact", "design": {"semiconductor": "Ga2AsP", "face": "(110)", "contact": "Au"}, "name": "Au on Ga₂AsP(110)", "semiconductor": "Ga2AsP", "semiconductor_face": "(110)", "contact": "Au", "contact_structure": "fcc", "contact_space_group": "Fm-3m", "spin": "none, so any magnetic order is left out", "terminating_element": null, "segregated_element": null, "method": "Periodic cells of alternating semiconductor and contact, each with two interfaces and its own orientation of the contact, which takes the strain. The learned potential PET-MAD chose each cell's endings and arrangement. Our DFT code then relaxed all but the semiconductor's middle in r²SCAN (PAW, 480 eV). A barrier joins r²SCAN's Fermi level to the bulk's HSE06 band edges through the electrostatic potential in that middle, with spin–orbit coupling in the valence edge. It and the interface energy are means of the cell's two interfaces. The interface energy is against the bulk semiconductor and the strained contact, whose strain energy is the learned potential's, at the chemical potentials given, which are in the middle of any range that is left free, and against the pure element for any added atoms. That with no reservoir has each cell at the potentials that favour it least, of those that the two crystals allow with the difference between the two mixed elements held as given. A relaxation has settled once its forces are under 0.12 eV/Å and the next step promises under 0.03 eV, or once they are under 0.35 eV/Å and two steps have gained under 0.03 eV.", "check_against_measurements": {"summary": "The calculated electron barriers were compared with 84 published values, for cleanly laid metals and a few silicides on 16 semiconductors, and their difference between two semiconductors under one contact was 0.42 eV off (root mean square), or 0.38 eV without two partly finished cases. Diamond, SiC, GaN and ZnO were then set aside, as their barriers had been 0.6 to 1.2 eV off in separate checks of changing the contact, and on the other eleven it was 0.30 eV off, against 0.58 eV for predicting none, with barriers that were 0.16 eV too low on average, and nearly 0.4 eV on ZnS, ZnTe and CdTe. The difference between two contacts on one III–V crystal was worse than predicting none, and so was that between two nitrides or other such compounds on Si or Ge. On Ge, counting a later comparison, six of the seven contacts that were calculated under 0.35 eV measure 0.49 to 0.60. The ordered alloys, InAs, GaSb, AlSb, AlP, BP, BAs, BeTe, CdSe, the polar faces of CdS, compound contacts on any of these but Si and Ge, hole barriers, interface energies and the effect of changing the face are unchecked.", "properties": {"electron barrier": {"bar": "missed, with an error in a change of 0.42 eV, against a bar of 0.40 and 1.50 for predicting no change, once two partly finished cases are counted", "least_change_taken_as_resolved": "0.45 eV"}}, "failed": {"a barrier's change between two contacts on one III–V crystal": "an error in a change of 0.22 eV, against a bar of 0.40 and 0.17 for predicting no change", "a barrier's change between two nitrides or other such compounds on Si or Ge": "an error in a change of 0.36 eV, against a bar of 0.40 and 0.26 for predicting no change"}}, "notes": ["arsenic's chemical potential is against its layers as r²SCAN relaxed them, which lie much further apart than in grey arsenic", "every interface is clean and at 0 K; the search lets the outer 3 to 4 Å of each crystal mix, which for a reactive metal can take up most or all of the contact, as that may be only 11 Å thick", "the search is short and can miss the lowest arrangement, and the barriers have no image lowering or band bending", "the k-mesh is shifted to leave out the zone's centre, so states at a band's very edge aren't sampled; a negative barrier means that the Fermi level lies in the band, and its size is rough", "VASP supplied the band edges' small steps from the k-mesh to the true extrema, and the spin–orbit shift", "the two mixed elements' chemical potentials differ as the energies of formation of GaAs and GaP do, or as nearly as the contact allows", "Ga₂AsP is an ordered crystal, which stands for the alloy with equal parts"], "electron_barrier_eV": 1.3, "hole_barrier_eV": 0.51, "hse06_band_gap_eV": 1.81, "interface_energy_J_per_m2": 0.63, "interface_energy_with_no_reservoir_J_per_m2": 0.8, "values_are": "means over the cells", "cells_without_a_result": 0, "barrier_standard_error_eV": 0.07, "barrier_standard_error_is": "from the 0.14 eV by which such a contact's cells usually scatter", "chemical_potentials_against_the_elements_eV": {"Ga": -0.44, "As": -0.44, "P": -0.59, "Au": 0.0}, "cells": [{"contact_face": "(110)", "contact_strains_percent": [-4.7, -4.7], "area_angstrom2": 43.7, "formula": "As10Au29Ga26P12", "electron_barrier_eV": 1.4, "hole_barrier_eV": 0.41, "interface_energy_J_per_m2": 0.39, "rough_electron_barriers_at_the_semiconductors_upper_and_lower_faces_from_the_field_in_its_middle_eV": [1.34, 1.46], "k_mesh": [4, 4, 1], "largest_force_eV_per_angstrom": 0.054, "relaxation_settled": true, "thickest_mixed_layer_angstrom": 0.0, "contact_atoms": 29, "contact_atoms_over_3.6_angstrom_from_the_semiconductors": 16, "structure_from_the_learned_potential": {"lattice_angstrom": [[3.93, 5.561, 0.0], [-3.93, 5.561, 0.0], [-0.025, 3.042, 35.466]], "species": ["Au", "Au", "Au", "Au", "Au", "Au", "Au", "Au", "Au", "Au", "Au", "Au", "Ga", "Ga", "Ga", "Ga", "P", "P", "Ga", "Ga", "As", "As", "Ga", "P", "Ga", "P", "As", "Ga", "As", "Ga", "Ga", "P", "Ga", "P", "As", "Ga", "As", "Ga", "Ga", "P", "Ga", "P", "As", "Ga", "As", "Ga", "Ga", "P", "Ga", "P", "As", "As", "Ga", "Ga", "Ga", "P", "P", "Ga", "Ga", "Ga", "Au", "Au", "Au", "Au", "Au", "Au", "Au", "Au", "Au", "Au", "Au", "Au", "Au", "Au", "Au", "Au", "Au"], "cartesian_positions_angstrom": [[0.006, 1.406, -15.918], [0.006, 6.968, -15.918], [0.007, 4.214, -15.864], [0.007, 9.775, -15.861], [-1.959, 8.395, -14.327], [1.972, 8.395, -14.327], [-1.958, 5.553, -14.166], [1.972, 5.553, -14.165], [0.007, 7.021, -12.794], [0.007, 1.459, -12.794], [0.01, 4.314, -12.188], [0.01, 9.876, -12.188], [-1.957, 8.344, -11.576], [1.974, 8.344, -11.576], [0.006, 11.152, -9.983], [0.006, 5.591, -9.983], [-1.958, 6.931, -9.702], [1.972, 6.931, -9.702], [-1.96, 8.309, -7.79], [1.971, 8.308, -7.791], [0.006, 9.74, -7.928], [0.005, 4.179, -7.928], [0.002, 0.033, -5.928], [-1.963, 6.939, -5.864], [0.002, 5.594, -5.928], [1.967, 6.94, -5.864], [0.0, 9.732, -3.931], [-1.965, 8.293, -3.931], [0.0, 4.171, -3.931], [1.965, 8.293, -3.931], [0.0, 0.049, -1.965], [-1.965, 6.951, -1.965], [0.0, 5.61, -1.965], [1.965, 6.951, -1.965], [0.0, 9.732, 0.0], [-1.965, 8.293, 0.0], [0.0, 4.171, 0.0], [1.965, 8.293, 0.0], [0.0, 0.049, 1.965], [-1.965, 6.951, 1.965], [0.0, 5.61, 1.965], [1.965, 6.951, 1.965], [0.0, 9.732, 3.931], [-1.965, 8.293, 3.931], [0.0, 4.171, 3.931], [1.965, 8.293, 3.931], [-0.004, 0.038, 5.912], [-1.97, 6.94, 5.872], [-0.004, 5.598, 5.924], [1.961, 6.941, 5.872], [-0.006, 9.724, 7.889], [-0.005, 4.163, 7.913], [-1.969, 8.305, 7.808], [1.958, 8.306, 7.808], [-0.011, 11.154, 9.873], [-1.973, 6.929, 9.716], [1.952, 6.931, 9.717], [-0.01, 5.552, 9.936], [-2.038, 8.054, 11.784], [2.012, 8.059, 11.784], [-0.017, 9.788, 11.998], [1.31, 4.922, 12.162], [-1.348, 4.93, 12.164], [-0.014, 1.495, 13.145], [-0.012, 7.208, 13.254], [1.919, 3.112, 14.651], [1.983, 8.673, 14.652], [-2.007, 5.85, 14.776], [1.977, 5.85, 14.772], [-0.016, 10.008, 16.291], [-0.017, 1.694, 16.375], [-0.015, 4.458, 16.29], [-0.017, 7.252, 16.368], [1.947, 5.852, 17.96], [1.947, 8.636, 17.957], [-1.983, 5.852, 17.96], [-1.982, 8.636, 17.957]]}, "structure_relaxed_in_r2scan": {"lattice_angstrom": [[3.93, 5.561, 0.0], [-3.93, 5.561, 0.0], [-0.02, 3.047, 35.347]], "species": ["Au", "Au", "Au", "Au", "Au", "Au", "Au", "Au", "Au", "Au", "Au", "Au", "Ga", "Ga", "Ga", "Ga", "P", "P", "Ga", "Ga", "As", "As", "Ga", "P", "Ga", "P", "As", "Ga", "As", "Ga", "Ga", "P", "Ga", "P", "As", "Ga", "As", "Ga", "Ga", "P", "Ga", "P", "As", "Ga", "As", "Ga", "Ga", "P", "Ga", "P", "As", "As", "Ga", "Ga", "Ga", "P", "P", "Ga", "Ga", "Ga", "Au", "Au", "Au", "Au", "Au", "Au", "Au", "Au", "Au", "Au", "Au", "Au", "Au", "Au", "Au", "Au", "Au"], "cartesian_positions_angstrom": [[0.003, 1.392, -15.822], [0.003, 6.952, -15.825], [0.004, 4.199, -15.822], [0.004, 9.762, -15.823], [-1.962, 8.375, -14.301], [1.968, 8.375, -14.301], [-1.962, 5.533, -14.134], [1.968, 5.533, -14.134], [0.003, 7.026, -12.778], [0.003, 1.462, -12.774], [0.003, 4.307, -12.187], [0.003, 9.869, -12.187], [-1.96, 8.349, -11.568], [1.966, 8.35, -11.568], [0.001, 11.15, -10.0], [0.002, 5.589, -9.996], [-1.964, 6.926, -9.706], [1.967, 6.926, -9.705], [-1.963, 8.311, -7.795], [1.965, 8.311, -7.794], [0.001, 9.75, -7.924], [0.001, 4.186, -7.923], [0.001, 0.038, -5.926], [-1.964, 6.946, -5.872], [0.001, 5.6, -5.926], [1.966, 6.946, -5.872], [0.0, 9.732, -3.931], [-1.965, 8.293, -3.931], [0.0, 4.171, -3.931], [1.965, 8.293, -3.931], [0.0, 0.049, -1.965], [-1.965, 6.951, -1.965], [0.0, 5.61, -1.965], [1.965, 6.951, -1.965], [0.0, 9.732, 0.0], [-1.965, 8.293, 0.0], [0.0, 4.171, 0.0], [1.965, 8.293, 0.0], [0.0, 0.049, 1.965], [-1.965, 6.951, 1.965], [0.0, 5.61, 1.965], [1.965, 6.951, 1.965], [0.0, 9.732, 3.931], [-1.965, 8.293, 3.931], [0.0, 4.171, 3.931], [1.965, 8.293, 3.931], [-0.004, 0.047, 5.909], [-1.969, 6.952, 5.879], [-0.004, 5.605, 5.922], [1.962, 6.952, 5.88], [-0.006, 9.737, 7.887], [-0.007, 4.184, 7.916], [-1.973, 8.316, 7.806], [1.96, 8.316, 7.806], [-0.01, 11.168, 9.89], [-1.975, 6.94, 9.716], [1.956, 6.942, 9.717], [-0.01, 5.573, 9.953], [-2.026, 8.048, 11.787], [1.999, 8.05, 11.788], [-0.016, 9.805, 12.008], [1.311, 4.898, 12.156], [-1.346, 4.903, 12.155], [-0.014, 1.472, 13.121], [-0.014, 7.188, 13.244], [1.907, 3.073, 14.63], [1.994, 8.634, 14.631], [-2.005, 5.822, 14.782], [1.975, 5.822, 14.781], [-0.016, 9.974, 16.258], [-0.016, 1.671, 16.345], [-0.015, 4.432, 16.255], [-0.016, 7.231, 16.32], [1.948, 5.835, 17.93], [1.946, 8.621, 17.922], [-1.981, 5.835, 17.929], [-1.98, 8.621, 17.922]]}}, {"contact_face": "(311)", "contact_strains_percent": [6.2, -2.7], "area_angstrom2": 87.4, "formula": "As28Au56Ga57P24", "electron_barrier_eV": 1.33, "hole_barrier_eV": 0.48, "interface_energy_J_per_m2": 0.71, "k_mesh": [4, 2, 1], "largest_force_eV_per_angstrom": 0.062, "relaxation_settled": true, "thickest_mixed_layer_angstrom": 0.8, "contact_atoms": 56, "contact_atoms_over_3.6_angstrom_from_the_semiconductors": 31, "structure_from_the_learned_potential": {"lattice_angstrom": [[3.93, 5.561, 0.0], [-11.791, 5.561, 0.0], [-1.932, 4.142, 38.867]], "species": ["Au", "Au", "Au", "Au", "Au", "Au", "Au", "Au", "Au", "Au", "Au", "Ga", "Au", "Au", "Au", "Ga", "As", "Ga", "As", "As", "As", "Ga", "Ga", "P", "P", "Ga", "P", "P", "Ga", "Ga", "Ga", "Ga", "Ga", "Ga", "Ga", "As", "As", "As", "As", "Ga", "P", "Ga", "P", "Ga", "P", "Ga", "P", "As", "Ga", "As", "Ga", "As", "Ga", "As", "Ga", "Ga", "P", "Ga", "P", "Ga", "P", "Ga", "P", "As", "Ga", "As", "Ga", "As", "Ga", "As", "Ga", "Ga", "P", "Ga", "P", "Ga", "P", "Ga", "P", "As", "Ga", "As", "Ga", "As", "Ga", "As", "Ga", "Ga", "P", "Ga", "P", "Ga", "P", "Ga", "P", "As", "As", "As", "As", "Ga", "Ga", "Ga", "Ga", "Ga", "P", "Ga", "Ga", "Ga", "P", "P", "P", "As", "Ga", "Ga", "As", "As", "Ga", "Ga", "As", "Ga", "Au", "Ga", "Ga", "Ga", "Au", "Au", "Au", "Au", "Au", "Au", "Au", "Au", "Au", "Au", "Au", "Au", "Au", "Au", "Au", "Au", "Au", "Au", "Au", "Au", "Au", "Au", "Au", "Au", "Au", "Au", "Au", "Au", "Au", "Au", "Au", "Au", "Au", "Au", "Au", "Au", "Au", "Au", "Au", "Au", "Au"], "cartesian_positions_angstrom": [[-7.466, 5.414, -15.603], [3.0, 5.425, -15.714], [-2.309, 5.378, -15.67], [-1.508, 2.709, -15.72], [-3.005, 8.24, -15.47], [-8.246, 8.212, -15.389], [0.203, 4.694, -14.378], [-5.05, 4.645, -14.295], [0.832, 1.859, -14.252], [-5.886, 7.433, -14.056], [-0.716, 7.373, -14.133], [-6.945, 10.226, -14.106], [1.934, 6.737, -13.51], [-8.786, 6.123, -13.314], [-3.29, 6.532, -13.272], [-1.98, 8.341, -11.924], [-3.903, 4.332, -11.887], [-9.825, 8.126, -11.845], [0.075, 4.148, -11.918], [-7.898, 4.285, -11.846], [-7.895, 9.676, -11.854], [-1.96, 2.84, -11.701], [-5.874, 8.31, -11.669], [-1.945, 7.017, -9.876], [-1.959, 1.417, -9.805], [0.014, 5.647, -9.928], [-9.822, 6.914, -9.795], [-5.902, 6.938, -9.76], [-7.865, 11.165, -9.884], [-3.92, 5.672, -9.822], [-7.854, 5.579, -9.788], [-9.846, 8.301, -7.869], [-1.933, 8.303, -7.867], [-5.902, 8.309, -7.833], [-1.952, 2.742, -7.838], [-0.005, 4.201, -7.922], [-3.905, 4.188, -7.875], [-7.876, 9.735, -7.89], [-7.847, 4.151, -7.83], [-7.862, 5.611, -5.894], [-5.896, 6.951, -5.882], [-3.924, 5.611, -5.904], [-1.954, 6.953, -5.898], [-0.001, 0.039, -5.914], [-9.832, 6.954, -5.897], [0.004, 5.601, -5.92], [-1.962, 1.389, -5.884], [-7.861, 4.171, -3.931], [-5.896, 8.293, -3.931], [-3.93, 4.171, -3.931], [-1.965, 8.293, -3.931], [-7.861, 9.732, -3.931], [-9.826, 8.293, -3.931], [0.0, 4.171, -3.931], [-1.965, 2.732, -3.931], [-7.861, 5.61, -1.965], [-5.896, 6.951, -1.965], [-3.93, 5.61, -1.965], [-1.965, 6.951, -1.965], [0.0, 0.049, -1.965], [-9.826, 6.951, -1.965], [0.0, 5.61, -1.965], [-1.965, 1.39, -1.965], [-7.861, 4.171, 0.0], [-5.896, 8.293, 0.0], [-3.93, 4.171, 0.0], [-1.965, 8.293, 0.0], [-7.861, 9.732, 0.0], [-9.826, 8.293, 0.0], [0.0, 4.171, 0.0], [-1.965, 2.732, 0.0], [-7.861, 5.61, 1.965], [-5.896, 6.951, 1.965], [-3.93, 5.61, 1.965], [-1.965, 6.951, 1.965], [0.0, 0.049, 1.965], [-9.826, 6.951, 1.965], [0.0, 5.61, 1.965], [-1.965, 1.39, 1.965], [-7.861, 4.171, 3.931], [-5.896, 8.293, 3.931], [-3.93, 4.171, 3.931], [-1.965, 8.293, 3.931], [-7.861, 9.732, 3.931], [-9.826, 8.293, 3.931], [0.0, 4.171, 3.931], [-1.965, 2.732, 3.931], [-7.862, 5.623, 5.87], [-5.891, 6.944, 5.872], [-3.931, 5.582, 5.931], [-1.971, 6.94, 5.89], [-0.001, 0.045, 5.911], [-9.828, 6.961, 5.899], [-0.01, 5.596, 5.907], [-1.974, 1.381, 5.906], [-7.85, 4.174, 7.801], [-0.027, 4.162, 7.876], [-7.855, 9.748, 7.897], [-3.934, 4.144, 7.921], [-5.884, 8.312, 7.806], [-9.834, 8.327, 7.858], [-1.97, 8.272, 7.857], [-1.98, 2.7, 7.901], [-7.86, 5.673, 9.701], [-5.861, 6.928, 9.72], [-7.854, 11.214, 9.873], [-0.02, 5.574, 9.862], [-3.927, 5.555, 9.933], [-1.979, 6.926, 9.825], [-9.822, 6.992, 9.82], [-1.996, 1.37, 9.895], [-7.864, 4.255, 11.618], [-5.868, 8.315, 11.605], [-2.02, 8.294, 11.759], [-7.827, 9.732, 11.824], [-0.081, 4.074, 11.806], [-2.083, 2.626, 11.944], [-9.805, 8.271, 11.848], [-3.985, 4.162, 11.998], [-7.848, 5.827, 13.502], [-5.81, 7.238, 13.835], [-2.82, 7.282, 13.88], [0.137, 5.303, 13.89], [-6.962, 10.29, 14.072], [-9.976, 7.117, 14.086], [-2.08, 1.549, 14.205], [-3.935, 5.0, 14.361], [-4.512, 9.36, 14.997], [2.23, 4.156, 14.927], [-0.524, 3.355, 15.691], [-5.779, 3.229, 15.797], [-1.459, 6.017, 15.704], [-0.009, 0.587, 16.044], [-7.246, 8.654, 16.075], [-6.737, 5.854, 16.041], [-3.236, 2.554, 16.751], [-4.074, 5.235, 17.078], [1.813, 2.424, 17.229], [-9.392, 5.197, 17.37], [-4.826, 7.886, 17.345], [1.088, 5.358, 17.18], [-1.013, 1.695, 18.371], [-1.568, 4.462, 18.231], [-2.213, 7.224, 18.251], [-6.875, 4.37, 18.434], [-7.562, 7.177, 18.492], [-8.243, 9.989, 18.465], [0.801, 3.639, 19.657], [0.191, 6.455, 19.583], [-4.339, 3.631, 19.507], [-5.084, 6.348, 19.709], [-5.792, 9.169, 19.778], [-10.426, 6.425, 19.783], [2.61, 5.642, 20.892], [-1.9, 2.842, 20.784], [-2.51, 5.613, 20.691], [-3.206, 8.374, 20.772], [-7.883, 5.607, 20.871], [-8.537, 8.365, 20.897], [0.392, 2.073, 22.376], [-0.105, 4.834, 22.099], [-0.739, 7.616, 22.047], [-5.403, 4.815, 22.13], [-6.07, 7.547, 22.169], [-6.76, 10.423, 22.212]]}, "structure_relaxed_in_r2scan": {"lattice_angstrom": [[3.93, 5.561, 0.0], [-11.791, 5.561, 0.0], [-2.09, 4.016, 38.758]], "species": ["Au", "Au", "Au", "Au", "Au", "Au", "Au", "Au", "Au", "Au", "Au", "Ga", "Au", "Au", "Au", "Ga", "As", "Ga", "As", "As", "As", "Ga", "Ga", "P", "P", "Ga", "P", "P", "Ga", "Ga", "Ga", "Ga", "Ga", "Ga", "Ga", "As", "As", "As", "As", "Ga", "P", "Ga", "P", "Ga", "P", "Ga", "P", "As", "Ga", "As", "Ga", "As", "Ga", "As", "Ga", "Ga", "P", "Ga", "P", "Ga", "P", "Ga", "P", "As", "Ga", "As", "Ga", "As", "Ga", "As", "Ga", "Ga", "P", "Ga", "P", "Ga", "P", "Ga", "P", "As", "Ga", "As", "Ga", "As", "Ga", "As", "Ga", "Ga", "P", "Ga", "P", "Ga", "P", "Ga", "P", "As", "As", "As", "As", "Ga", "Ga", "Ga", "Ga", "Ga", "P", "Ga", "Ga", "Ga", "P", "P", "P", "As", "Ga", "Ga", "As", "As", "Ga", "Ga", "As", "Ga", "Au", "Ga", "Ga", "Ga", "Au", "Au", "Au", "Au", "Au", "Au", "Au", "Au", "Au", "Au", "Au", "Au", "Au", "Au", "Au", "Au", "Au", "Au", "Au", "Au", "Au", "Au", "Au", "Au", "Au", "Au", "Au", "Au", "Au", "Au", "Au", "Au", "Au", "Au", "Au", "Au", "Au", "Au", "Au", "Au", "Au"], "cartesian_positions_angstrom": [[-7.462, 5.396, -15.644], [3.076, 5.452, -15.729], [-2.275, 5.382, -15.659], [-1.447, 2.713, -15.753], [-3.017, 8.239, -15.422], [-8.283, 8.233, -15.327], [0.197, 4.667, -14.299], [-5.048, 4.572, -14.304], [0.806, 1.819, -14.186], [-5.993, 7.268, -13.958], [-0.76, 7.318, -14.005], [-6.866, 10.246, -14.054], [1.93, 6.749, -13.558], [-8.704, 6.143, -13.305], [-3.333, 6.487, -13.258], [-2.008, 8.35, -11.885], [-3.928, 4.316, -11.86], [-9.819, 8.109, -11.861], [0.067, 4.112, -11.859], [-7.93, 4.258, -11.823], [-7.898, 9.686, -11.849], [-1.979, 2.825, -11.714], [-5.903, 8.271, -11.654], [-1.956, 7.005, -9.862], [-1.971, 1.41, -9.801], [0.009, 5.646, -9.915], [-9.831, 6.923, -9.79], [-5.918, 6.923, -9.735], [-7.871, 11.171, -9.882], [-3.932, 5.666, -9.802], [-7.878, 5.574, -9.781], [-9.844, 8.298, -7.866], [-1.947, 8.301, -7.861], [-5.911, 8.306, -7.82], [-1.958, 2.741, -7.84], [-0.005, 4.197, -7.921], [-3.914, 4.182, -7.867], [-7.878, 9.74, -7.89], [-7.857, 4.15, -7.826], [-7.868, 5.612, -5.887], [-5.901, 6.949, -5.879], [-3.928, 5.615, -5.895], [-1.956, 6.953, -5.9], [-0.003, 0.041, -5.908], [-9.834, 6.958, -5.897], [0.002, 5.601, -5.916], [-1.963, 1.39, -5.89], [-7.861, 4.171, -3.931], [-5.896, 8.293, -3.931], [-3.93, 4.171, -3.931], [-1.965, 8.293, -3.931], [-7.861, 9.732, -3.931], [-9.826, 8.293, -3.931], [0.0, 4.171, -3.931], [-1.965, 2.732, -3.931], [-7.861, 5.61, -1.965], [-5.896, 6.951, -1.965], [-3.93, 5.61, -1.965], [-1.965, 6.951, -1.965], [0.0, 0.049, -1.965], [-9.826, 6.951, -1.965], [0.0, 5.61, -1.965], [-1.965, 1.39, -1.965], [-7.861, 4.171, 0.0], [-5.896, 8.293, 0.0], [-3.93, 4.171, 0.0], [-1.965, 8.293, 0.0], [-7.861, 9.732, 0.0], [-9.826, 8.293, 0.0], [0.0, 4.171, 0.0], [-1.965, 2.732, 0.0], [-7.861, 5.61, 1.965], [-5.896, 6.951, 1.965], [-3.93, 5.61, 1.965], [-1.965, 6.951, 1.965], [0.0, 0.049, 1.965], [-9.826, 6.951, 1.965], [0.0, 5.61, 1.965], [-1.965, 1.39, 1.965], [-7.861, 4.171, 3.931], [-5.896, 8.293, 3.931], [-3.93, 4.171, 3.931], [-1.965, 8.293, 3.931], [-7.861, 9.732, 3.931], [-9.826, 8.293, 3.931], [0.0, 4.171, 3.931], [-1.965, 2.732, 3.931], [-7.853, 5.626, 5.868], [-5.882, 6.949, 5.875], [-3.922, 5.588, 5.928], [-1.962, 6.949, 5.901], [0.008, 0.051, 5.904], [-9.819, 6.968, 5.902], [0.0, 5.607, 5.9], [-1.961, 1.39, 5.906], [-7.837, 4.179, 7.805], [-0.011, 4.18, 7.874], [-7.836, 9.758, 7.891], [-3.914, 4.156, 7.926], [-5.869, 8.315, 7.808], [-9.82, 8.339, 7.856], [-1.954, 8.28, 7.874], [-1.961, 2.71, 7.894], [-7.836, 5.682, 9.7], [-5.829, 6.928, 9.715], [-7.811, 11.228, 9.855], [0.013, 5.597, 9.857], [-3.892, 5.566, 9.936], [-1.953, 6.949, 9.855], [-9.791, 7.014, 9.818], [-1.956, 1.378, 9.876], [-7.854, 4.283, 11.637], [-5.817, 8.285, 11.615], [-2.004, 8.329, 11.798], [-7.768, 9.722, 11.786], [-0.025, 4.1, 11.802], [-2.023, 2.614, 11.937], [-9.751, 8.299, 11.84], [-3.927, 4.151, 11.984], [-7.826, 5.865, 13.52], [-5.698, 7.166, 13.832], [-2.97, 7.372, 13.906], [0.222, 5.338, 13.874], [-6.974, 10.321, 14.029], [-9.952, 7.142, 14.064], [-1.902, 1.498, 14.158], [-3.793, 4.934, 14.36], [-4.513, 9.375, 15.049], [2.255, 4.162, 14.982], [-0.462, 3.396, 15.703], [-5.754, 3.29, 15.803], [-1.382, 6.109, 15.653], [0.066, 0.593, 16.057], [-7.208, 8.72, 16.079], [-6.806, 5.896, 16.045], [-3.185, 2.588, 16.61], [-4.073, 5.262, 17.059], [1.814, 2.425, 17.287], [-9.405, 5.194, 17.43], [-4.823, 7.892, 17.398], [1.062, 5.383, 17.198], [-1.052, 1.684, 18.313], [-1.575, 4.454, 18.148], [-2.203, 7.219, 18.203], [-6.873, 4.356, 18.41], [-7.542, 7.183, 18.459], [-8.296, 9.996, 18.454], [0.752, 3.615, 19.631], [0.144, 6.448, 19.57], [-4.344, 3.606, 19.456], [-5.124, 6.284, 19.7], [-5.854, 9.156, 19.777], [-10.548, 6.402, 19.836], [2.521, 5.614, 20.861], [-1.908, 2.81, 20.694], [-2.526, 5.579, 20.582], [-3.268, 8.332, 20.688], [-7.969, 5.556, 20.808], [-8.591, 8.298, 20.811], [0.163, 1.992, 22.551], [-0.216, 4.767, 22.01], [-0.857, 7.574, 21.994], [-5.537, 4.736, 22.131], [-6.166, 7.446, 22.099], [-6.892, 10.342, 22.181]]}}, {"contact_face": "(111)", "contact_strains_percent": [3.8, -4.7], "area_angstrom2": 87.4, "formula": "As28Au68Ga60P32", "electron_barrier_eV": 1.24, "hole_barrier_eV": 0.57, "interface_energy_J_per_m2": 0.71, "k_mesh": [6, 2, 1], "largest_force_eV_per_angstrom": 0.043, "relaxation_settled": true, "thickest_mixed_layer_angstrom": 0.0, "contact_atoms": 68, "contact_atoms_over_3.6_angstrom_from_the_semiconductors": 48, "structure_from_the_learned_potential": {"lattice_angstrom": [[0.0, 5.561, 0.0], [-15.722, 0.0, 0.0], [-7.636, -0.028, 43.893]], "species": ["Au", "Au", "Au", "Au", "Au", "Au", "Au", "Au", "Au", "Au", "Au", "Au", "Au", "Au", "Au", "Au", "Au", "Au", "Au", "Au", "Au", "Au", "P", "Ga", "P", "Ga", "P", "P", "Ga", "Ga", "As", "Ga", "Ga", "Ga", "Ga", "As", "As", "As", "P", "P", "P", "P", "Ga", "Ga", "Ga", "Ga", "Ga", "Ga", "Ga", "Ga", "As", "As", "As", "As", "Ga", "P", "Ga", "P", "Ga", "P", "Ga", "P", "As", "Ga", "As", "Ga", "As", "Ga", "As", "Ga", "Ga", "P", "Ga", "P", "Ga", "P", "Ga", "P", "As", "Ga", "As", "Ga", "As", "Ga", "As", "Ga", "Ga", "P", "Ga", "P", "Ga", "P", "Ga", "P", "As", "Ga", "As", "Ga", "As", "Ga", "As", "Ga", "Ga", "P", "Ga", "P", "Ga", "P", "Ga", "P", "As", "As", "As", "As", "Ga", "Ga", "Ga", "Ga", "Ga", "Ga", "Ga", "Ga", "P", "P", "P", "P", "As", "As", "As", "Ga", "Ga", "Ga", "Ga", "As", "Ga", "Ga", "P", "P", "P", "Ga", "Ga", "P", "Au", "Au", "Au", "Au", "Au", "Au", "Au", "Au", "Au", "Au", "Au", "Au", "Au", "Au", "Au", "Au", "Au", "Au", "Au", "Au", "Au", "Au", "Au", "Au", "Au", "Au", "Au", "Au", "Au", "Au", "Au", "Au", "Au", "Au", "Au", "Au", "Au", "Au", "Au", "Au", "Au", "Au", "Au", "Au", "Au", "Au"], "cartesian_positions_angstrom": [[-11.976, 4.624, -18.382], [-1.514, 4.516, -18.354], [-4.157, 0.605, -18.339], [-6.757, 4.846, -18.366], [-14.599, 3.187, -18.311], [-9.351, 3.406, -18.32], [-9.332, 0.634, -18.304], [-6.787, 2.057, -18.297], [-1.475, 1.751, -18.258], [-14.621, 0.432, -18.27], [-4.143, 3.35, -18.143], [-11.983, 1.855, -18.167], [-2.546, 5.58, -16.007], [-13.104, 5.301, -15.955], [0.006, 4.427, -15.934], [-10.042, 2.221, -15.923], [-10.401, 4.944, -15.93], [-5.262, 5.092, -15.931], [-5.424, 2.363, -15.847], [-13.587, 2.553, -15.808], [-7.809, 4.063, -15.826], [-2.352, 2.842, -15.742], [-1.97, 1.5, -13.785], [-7.846, 5.566, -13.812], [-13.729, 1.436, -13.734], [0.002, 5.699, -13.791], [-9.794, 1.375, -13.734], [-5.91, 1.406, -13.735], [-11.762, 5.621, -13.697], [-3.924, 5.673, -13.673], [0.001, 4.196, -11.846], [-9.798, 2.729, -11.788], [-13.759, 2.754, -11.77], [-1.95, 2.756, -11.767], [-5.902, 2.738, -11.776], [-3.924, 4.149, -11.799], [-11.777, 4.134, -11.795], [-7.85, 4.17, -11.808], [-1.956, 1.389, -9.82], [-13.756, 1.39, -9.819], [-9.817, 1.389, -9.817], [-5.889, 1.39, -9.814], [-11.783, 5.609, -9.848], [0.007, 5.604, -9.851], [-3.926, 5.61, -9.842], [-7.855, 5.607, -9.839], [-1.959, 2.736, -7.861], [-13.751, 2.735, -7.86], [-9.823, 2.737, -7.861], [-5.89, 2.737, -7.857], [-11.788, 4.176, -7.87], [0.005, 4.173, -7.874], [-3.924, 4.174, -7.868], [-7.856, 4.173, -7.866], [-11.789, 0.042, -5.9], [-13.754, 1.389, -5.893], [-7.859, 0.043, -5.899], [-9.825, 1.389, -5.893], [-3.928, 0.042, -5.9], [-5.893, 1.388, -5.892], [0.002, 0.041, -5.903], [-1.963, 1.389, -5.894], [-11.791, 4.171, -3.931], [-13.756, 2.732, -3.931], [-7.861, 4.171, -3.931], [-9.826, 2.732, -3.931], [-3.93, 4.171, -3.931], [-5.896, 2.732, -3.931], [0.0, 4.171, -3.931], [-1.965, 2.732, -3.931], [-11.791, 0.049, -1.965], [-13.756, 1.39, -1.965], [-7.861, 0.049, -1.965], [-9.826, 1.39, -1.965], [-3.93, 0.049, -1.965], [-5.896, 1.39, -1.965], [0.0, 0.049, -1.965], [-1.965, 1.39, -1.965], [-11.791, 4.171, 0.0], [-13.756, 2.732, 0.0], [-7.861, 4.171, 0.0], [-9.826, 2.732, 0.0], [-3.93, 4.171, 0.0], [-5.896, 2.732, 0.0], [0.0, 4.171, 0.0], [-1.965, 2.732, 0.0], [-11.791, 0.049, 1.965], [-13.756, 1.39, 1.965], [-7.861, 0.049, 1.965], [-9.826, 1.39, 1.965], [-3.93, 0.049, 1.965], [-5.896, 1.39, 1.965], [0.0, 0.049, 1.965], [-1.965, 1.39, 1.965], [-11.791, 4.171, 3.931], [-13.756, 2.732, 3.931], [-7.861, 4.171, 3.931], [-9.826, 2.732, 3.931], [-3.93, 4.171, 3.931], [-5.896, 2.732, 3.931], [0.0, 4.171, 3.931], [-1.965, 2.732, 3.931], [-11.795, 0.039, 5.902], [-13.76, 1.385, 5.891], [-7.864, 0.039, 5.902], [-9.83, 1.385, 5.888], [-3.933, 0.039, 5.903], [-5.898, 1.386, 5.89], [-0.003, 0.037, 5.905], [-1.968, 1.385, 5.889], [-7.865, 4.166, 7.867], [-11.798, 4.167, 7.869], [-3.933, 4.168, 7.869], [-15.726, 4.166, 7.875], [-9.831, 2.731, 7.855], [-1.97, 2.728, 7.858], [-5.898, 2.731, 7.859], [-13.761, 2.729, 7.859], [-7.868, 5.599, 9.84], [-11.798, 5.602, 9.844], [-3.94, 5.601, 9.849], [-15.73, 5.596, 9.853], [-9.834, 1.382, 9.81], [-5.906, 1.381, 9.814], [-1.968, 1.382, 9.816], [-13.767, 1.38, 9.818], [-11.799, 4.139, 11.801], [-3.946, 4.124, 11.796], [-7.872, 4.16, 11.808], [-9.82, 2.729, 11.772], [-13.772, 2.746, 11.766], [-1.962, 2.744, 11.766], [-5.924, 2.718, 11.786], [-15.723, 4.187, 11.847], [-11.802, 5.666, 13.671], [-3.965, 5.613, 13.694], [-9.816, 1.397, 13.733], [-5.933, 1.364, 13.733], [-1.998, 1.429, 13.735], [-15.733, 5.686, 13.791], [-7.883, 5.554, 13.809], [-13.76, 1.488, 13.783], [-13.363, 2.828, 15.738], [-7.908, 4.055, 15.826], [-10.304, 2.365, 15.838], [-2.159, 2.551, 15.806], [-10.454, 5.094, 15.928], [-15.724, 4.407, 15.931], [-5.676, 2.217, 15.918], [-5.316, 4.941, 15.933], [-2.609, 5.296, 15.943], [-13.174, 5.567, 16.003], [-11.574, 3.343, 18.138], [-3.736, 1.835, 18.17], [-1.093, 0.412, 18.264], [-14.244, 1.744, 18.254], [-8.932, 2.048, 18.291], [-6.391, 0.625, 18.298], [-6.365, 3.397, 18.316], [-1.115, 3.166, 18.308], [-11.562, 0.598, 18.337], [-8.963, 4.837, 18.364], [-14.201, 4.509, 18.354], [-3.735, 4.604, 18.372], [-15.151, 0.466, 20.71], [-15.154, 3.241, 20.724], [-2.066, 1.836, 20.724], [-4.662, 0.474, 20.726], [-2.037, 4.62, 20.75], [-4.66, 3.24, 20.726], [-7.298, 1.916, 20.747], [-9.906, 0.557, 20.772], [-7.284, 4.696, 20.739], [-9.929, 3.333, 20.759], [-12.519, 1.925, 20.707], [-12.5, 4.692, 20.701], [-0.336, 1.908, 23.14], [-0.349, 4.688, 23.151], [-2.972, 3.237, 23.16], [-5.567, 1.832, 23.164], [-2.972, 0.471, 23.159], [-5.595, 4.616, 23.137], [-8.199, 3.234, 23.165], [-10.836, 1.919, 23.186], [-8.202, 0.458, 23.18], [-10.851, 4.686, 23.192], [-13.425, 3.326, 23.13], [-13.45, 0.55, 23.12]]}, "structure_relaxed_in_r2scan": {"lattice_angstrom": [[0.0, 5.561, 0.0], [-15.722, 0.0, 0.0], [-7.669, -0.032, 43.71]], "species": ["Au", "Au", "Au", "Au", "Au", "Au", "Au", "Au", "Au", "Au", "Au", "Au", "Au", "Au", "Au", "Au", "Au", "Au", "Au", "Au", "Au", "Au", "P", "Ga", "P", "Ga", "P", "P", "Ga", "Ga", "As", "Ga", "Ga", "Ga", "Ga", "As", "As", "As", "P", "P", "P", "P", "Ga", "Ga", "Ga", "Ga", "Ga", "Ga", "Ga", "Ga", "As", "As", "As", "As", "Ga", "P", "Ga", "P", "Ga", "P", "Ga", "P", "As", "Ga", "As", "Ga", "As", "Ga", "As", "Ga", "Ga", "P", "Ga", "P", "Ga", "P", "Ga", "P", "As", "Ga", "As", "Ga", "As", "Ga", "As", "Ga", "Ga", "P", "Ga", "P", "Ga", "P", "Ga", "P", "As", "Ga", "As", "Ga", "As", "Ga", "As", "Ga", "Ga", "P", "Ga", "P", "Ga", "P", "Ga", "P", "As", "As", "As", "As", "Ga", "Ga", "Ga", "Ga", "Ga", "Ga", "Ga", "Ga", "P", "P", "P", "P", "As", "As", "As", "Ga", "Ga", "Ga", "Ga", "As", "Ga", "Ga", "P", "P", "P", "Ga", "Ga", "P", "Au", "Au", "Au", "Au", "Au", "Au", "Au", "Au", "Au", "Au", "Au", "Au", "Au", "Au", "Au", "Au", "Au", "Au", "Au", "Au", "Au", "Au", "Au", "Au", "Au", "Au", "Au", "Au", "Au", "Au", "Au", "Au", "Au", "Au", "Au", "Au", "Au", "Au", "Au", "Au", "Au", "Au", "Au", "Au", "Au", "Au"], "cartesian_positions_angstrom": [[-11.95, 4.608, -18.348], [-1.478, 4.51, -18.346], [-4.164, 0.643, -18.278], [-6.748, 4.858, -18.336], [-14.568, 3.189, -18.285], [-9.334, 3.405, -18.288], [-9.312, 0.64, -18.243], [-6.762, 2.072, -18.273], [-1.474, 1.749, -18.198], [-14.607, 0.436, -18.233], [-4.11, 3.387, -18.072], [-11.972, 1.838, -18.123], [-2.535, 5.56, -16.002], [-13.126, 5.241, -15.938], [-0.008, 4.388, -15.922], [-10.069, 2.198, -15.906], [-10.41, 4.919, -15.922], [-5.275, 5.088, -15.91], [-5.436, 2.361, -15.818], [-13.568, 2.501, -15.795], [-7.821, 4.047, -15.822], [-2.408, 2.826, -15.705], [-1.985, 1.484, -13.771], [-7.858, 5.575, -13.835], [-13.731, 1.42, -13.723], [-0.008, 5.704, -13.803], [-9.807, 1.368, -13.721], [-5.916, 1.394, -13.721], [-11.766, 5.612, -13.73], [-3.933, 5.671, -13.684], [-0.005, 4.21, -11.848], [-9.801, 2.738, -11.789], [-13.766, 2.767, -11.774], [-1.953, 2.767, -11.763], [-5.912, 2.746, -11.774], [-3.931, 4.152, -11.808], [-11.78, 4.143, -11.81], [-7.855, 4.183, -11.818], [-1.96, 1.392, -9.828], [-13.757, 1.396, -9.832], [-9.819, 1.392, -9.83], [-5.892, 1.394, -9.823], [-11.786, 5.617, -9.859], [0.004, 5.615, -9.85], [-3.929, 5.618, -9.849], [-7.856, 5.616, -9.844], [-1.962, 2.734, -7.86], [-13.752, 2.732, -7.862], [-9.824, 2.734, -7.864], [-5.892, 2.734, -7.858], [-11.789, 4.177, -7.88], [0.004, 4.172, -7.878], [-3.926, 4.175, -7.876], [-7.858, 4.172, -7.874], [-11.789, 0.045, -5.904], [-13.754, 1.39, -5.896], [-7.86, 0.046, -5.903], [-9.825, 1.391, -5.898], [-3.928, 0.046, -5.902], [-5.894, 1.39, -5.895], [0.003, 0.044, -5.904], [-1.963, 1.39, -5.896], [-11.791, 4.171, -3.931], [-13.756, 2.732, -3.931], [-7.861, 4.171, -3.931], [-9.826, 2.732, -3.931], [-3.93, 4.171, -3.931], [-5.896, 2.732, -3.931], [0.0, 4.171, -3.931], [-1.965, 2.732, -3.931], [-11.791, 0.049, -1.965], [-13.756, 1.39, -1.965], [-7.861, 0.049, -1.965], [-9.826, 1.39, -1.965], [-3.93, 0.049, -1.965], [-5.896, 1.39, -1.965], [0.0, 0.049, -1.965], [-1.965, 1.39, -1.965], [-11.791, 4.171, 0.0], [-13.756, 2.732, 0.0], [-7.861, 4.171, 0.0], [-9.826, 2.732, 0.0], [-3.93, 4.171, 0.0], [-5.896, 2.732, 0.0], [0.0, 4.171, 0.0], [-1.965, 2.732, 0.0], [-11.791, 0.049, 1.965], [-13.756, 1.39, 1.965], [-7.861, 0.049, 1.965], [-9.826, 1.39, 1.965], [-3.93, 0.049, 1.965], [-5.896, 1.39, 1.965], [0.0, 0.049, 1.965], [-1.965, 1.39, 1.965], [-11.791, 4.171, 3.931], [-13.756, 2.732, 3.931], [-7.861, 4.171, 3.931], [-9.826, 2.732, 3.931], [-3.93, 4.171, 3.931], [-5.896, 2.732, 3.931], [0.0, 4.171, 3.931], [-1.965, 2.732, 3.931], [-11.794, 0.043, 5.906], [-13.759, 1.388, 5.899], [-7.862, 0.044, 5.906], [-9.828, 1.388, 5.897], [-3.933, 0.042, 5.907], [-5.897, 1.39, 5.9], [-0.003, 0.042, 5.908], [-1.968, 1.388, 5.899], [-7.864, 4.17, 7.879], [-11.796, 4.172, 7.882], [-3.933, 4.174, 7.886], [-15.726, 4.169, 7.884], [-9.83, 2.731, 7.864], [-1.97, 2.729, 7.868], [-5.898, 2.73, 7.87], [-13.76, 2.73, 7.866], [-7.866, 5.611, 9.852], [-11.794, 5.613, 9.858], [-3.937, 5.613, 9.868], [-15.726, 5.61, 9.859], [-9.83, 1.39, 9.831], [-5.903, 1.389, 9.839], [-1.965, 1.392, 9.84], [-13.763, 1.39, 9.837], [-11.792, 4.149, 11.822], [-3.942, 4.14, 11.823], [-7.868, 4.179, 11.829], [-9.811, 2.74, 11.786], [-13.77, 2.76, 11.778], [-1.956, 2.761, 11.786], [-5.921, 2.733, 11.802], [-15.718, 4.206, 11.861], [-11.789, 5.665, 13.704], [-3.956, 5.607, 13.749], [-9.807, 1.391, 13.738], [-5.915, 1.363, 13.739], [-1.992, 1.417, 13.742], [-15.716, 5.695, 13.823], [-7.864, 5.57, 13.849], [-13.738, 1.477, 13.789], [-13.311, 2.809, 15.731], [-7.891, 4.05, 15.846], [-10.274, 2.36, 15.839], [-2.157, 2.501, 15.816], [-10.437, 5.089, 15.939], [-15.707, 4.383, 15.948], [-5.654, 2.19, 15.928], [-5.299, 4.912, 15.95], [-2.586, 5.242, 15.964], [-13.176, 5.544, 16.029], [-11.6, 3.369, 18.102], [-3.738, 1.82, 18.152], [-1.101, 0.413, 18.271], [-14.231, 1.734, 18.237], [-8.953, 2.055, 18.307], [-6.398, 0.626, 18.276], [-6.377, 3.39, 18.318], [-1.14, 3.166, 18.314], [-11.548, 0.624, 18.318], [-8.963, 4.84, 18.373], [-14.233, 4.494, 18.378], [-3.756, 4.588, 18.38], [-15.153, 0.466, 20.662], [-15.166, 3.234, 20.7], [-2.088, 1.814, 20.684], [-4.667, 0.457, 20.676], [-2.04, 4.608, 20.698], [-4.675, 3.22, 20.695], [-7.306, 1.91, 20.704], [-9.917, 0.584, 20.734], [-7.293, 4.697, 20.689], [-9.954, 3.359, 20.705], [-12.533, 1.955, 20.663], [-12.495, 4.722, 20.653], [-0.341, 1.906, 23.049], [-0.356, 4.691, 23.065], [-2.973, 3.216, 23.056], [-5.558, 1.81, 23.069], [-2.981, 0.453, 23.078], [-5.608, 4.604, 23.056], [-8.2, 3.227, 23.054], [-10.833, 1.953, 23.103], [-8.214, 0.46, 23.095], [-10.875, 4.721, 23.105], [-13.413, 3.355, 23.057], [-13.453, 0.579, 23.026]]}}, {"contact_face": "(100)", "contact_strains_percent": [1.1, -4.7], "area_angstrom2": 65.6, "formula": "As21Au55Ga42P18", "electron_barrier_eV": 1.22, "hole_barrier_eV": 0.58, "interface_energy_J_per_m2": 0.7, "k_mesh": [6, 2, 1], "largest_force_eV_per_angstrom": 0.048, "relaxation_settled": true, "thickest_mixed_layer_angstrom": 1.4, "contact_atoms": 55, "contact_atoms_over_3.6_angstrom_from_the_semiconductors": 33, "structure_from_the_learned_potential": {"lattice_angstrom": [[0.0, 5.561, 0.0], [-11.791, 0.0, 0.0], [0.935, 2.66, 41.56]], "species": ["Au", "Au", "Au", "Au", "Au", "Au", "Au", "Au", "Ga", "Ga", "Au", "Au", "Au", "Au", "Au", "Au", "Au", "Ga", "Ga", "Ga", "As", "As", "As", "P", "P", "P", "Ga", "Ga", "Ga", "Ga", "Ga", "Ga", "As", "As", "As", "Ga", "P", "Ga", "P", "Ga", "P", "As", "Ga", "As", "Ga", "As", "Ga", "Ga", "P", "Ga", "P", "Ga", "P", "As", "Ga", "As", "Ga", "As", "Ga", "Ga", "P", "Ga", "P", "Ga", "P", "As", "Ga", "As", "Ga", "As", "Ga", "Ga", "P", "Ga", "P", "Ga", "P", "As", "As", "As", "Ga", "Ga", "Ga", "Ga", "Ga", "Ga", "P", "P", "P", "As", "As", "Ga", "As", "Ga", "Ga", "Ga", "Au", "Au", "Au", "Au", "Au", "Au", "Au", "Au", "Au", "Au", "Au", "Au", "Au", "Au", "Au", "Au", "Au", "Au", "Au", "Au", "Au", "Au", "Au", "Au", "Au", "Au", "Au", "Au", "Au", "Au", "Au", "Au", "Au", "Au", "Au", "Au", "Au", "Au", "Au", "Au"], "cartesian_positions_angstrom": [[-0.876, 3.279, -16.537], [-6.94, 3.284, -16.555], [-6.899, 0.534, -16.524], [-9.809, 3.388, -16.462], [-0.908, 0.528, -16.501], [-3.894, 3.324, -16.345], [-3.899, 0.562, -16.355], [-9.798, 0.582, -16.379], [-5.711, 4.635, -14.688], [-2.007, 4.633, -14.604], [-2.088, 2.056, -14.243], [-5.679, 2.064, -14.253], [-11.115, 2.194, -14.12], [-8.431, 2.22, -14.163], [-8.267, 5.065, -14.179], [-11.241, 5.042, -14.163], [-3.888, 5.782, -13.397], [-9.823, 2.722, -11.797], [-5.894, 2.706, -11.81], [-1.949, 2.71, -11.801], [-7.863, 4.188, -11.847], [-11.774, 4.202, -11.835], [-3.921, 4.121, -11.605], [-9.815, 1.38, -9.848], [-5.897, 1.385, -9.832], [-1.946, 1.388, -9.826], [-7.86, 5.613, -9.852], [-11.772, 5.624, -9.844], [-3.922, 5.638, -9.742], [-9.818, 2.731, -7.88], [-5.898, 2.739, -7.868], [-1.95, 2.741, -7.864], [-7.859, 4.172, -7.882], [-11.778, 4.172, -7.881], [-3.924, 4.168, -7.817], [-7.86, 0.041, -5.904], [-9.822, 1.39, -5.904], [-3.928, 0.055, -5.876], [-5.899, 1.391, -5.899], [0.006, 0.041, -5.903], [-1.956, 1.39, -5.898], [-7.861, 4.171, -3.931], [-9.826, 2.732, -3.931], [-3.93, 4.171, -3.931], [-5.896, 2.732, -3.931], [0.0, 4.171, -3.931], [-1.965, 2.732, -3.931], [-7.861, 0.049, -1.965], [-9.826, 1.39, -1.965], [-3.93, 0.049, -1.965], [-5.896, 1.39, -1.965], [0.0, 0.049, -1.965], [-1.965, 1.39, -1.965], [-7.861, 4.171, 0.0], [-9.826, 2.732, 0.0], [-3.93, 4.171, 0.0], [-5.896, 2.732, 0.0], [0.0, 4.171, 0.0], [-1.965, 2.732, 0.0], [-7.861, 0.049, 1.965], [-9.826, 1.39, 1.965], [-3.93, 0.049, 1.965], [-5.896, 1.39, 1.965], [0.0, 0.049, 1.965], [-1.965, 1.39, 1.965], [-7.861, 4.171, 3.931], [-9.826, 2.732, 3.931], [-3.93, 4.171, 3.931], [-5.896, 2.732, 3.931], [0.0, 4.171, 3.931], [-1.965, 2.732, 3.931], [-7.858, 0.037, 5.909], [-9.822, 1.387, 5.894], [-3.941, 0.037, 5.91], [-5.9, 1.392, 5.907], [-0.005, 0.059, 5.87], [-1.978, 1.388, 5.894], [-11.798, 4.157, 7.796], [-3.943, 4.17, 7.892], [-7.861, 4.169, 7.889], [-1.987, 2.737, 7.86], [-9.817, 2.737, 7.858], [-5.902, 2.723, 7.893], [-11.801, 5.643, 9.698], [-3.941, 5.604, 9.871], [-7.87, 5.603, 9.867], [-1.981, 1.394, 9.829], [-9.83, 1.393, 9.826], [-5.906, 1.358, 9.857], [-11.802, 4.151, 11.599], [-3.967, 4.189, 11.882], [-2.008, 2.73, 11.82], [-7.845, 4.187, 11.875], [-5.904, 2.686, 11.815], [-9.805, 2.728, 11.815], [-11.814, 0.415, 13.168], [-1.849, 1.746, 14.167], [-4.45, 4.955, 14.235], [-7.256, 2.146, 14.168], [-4.57, 2.122, 14.167], [-7.408, 4.979, 14.225], [-9.967, 1.73, 14.149], [-10.25, 4.47, 14.594], [-1.604, 4.487, 14.594], [-5.918, 0.504, 16.408], [-11.823, 0.374, 16.52], [-5.909, 3.314, 16.473], [-8.776, 3.125, 16.51], [-3.052, 3.119, 16.522], [-11.823, 3.101, 16.525], [-3.03, 0.382, 16.56], [-8.815, 0.387, 16.546], [-1.513, 4.516, 18.681], [-10.339, 4.521, 18.659], [-7.372, 4.554, 18.657], [-4.451, 4.543, 18.678], [-1.505, 1.738, 18.649], [-10.346, 1.744, 18.627], [-7.357, 1.773, 18.638], [-4.464, 1.762, 18.659], [-11.823, 3.13, 20.799], [-8.872, 3.144, 20.77], [-5.911, 3.152, 20.807], [-2.966, 3.134, 20.818], [-11.828, 0.352, 20.806], [-8.871, 0.369, 20.759], [-5.908, 0.372, 20.807], [-2.968, 0.356, 20.822], [-10.332, 1.767, 22.909], [-7.414, 1.776, 22.902], [-4.418, 1.762, 22.959], [-1.519, 1.757, 22.968], [-10.316, 4.541, 22.921], [-7.43, 4.55, 22.914], [-4.428, 4.539, 22.964], [-1.51, 4.533, 22.974]]}, "structure_relaxed_in_r2scan": {"lattice_angstrom": [[0.0, 5.561, 0.0], [-11.791, 0.0, 0.0], [0.966, 2.623, 41.384]], "species": ["Au", "Au", "Au", "Au", "Au", "Au", "Au", "Au", "Ga", "Ga", "Au", "Au", "Au", "Au", "Au", "Au", "Au", "Ga", "Ga", "Ga", "As", "As", "As", "P", "P", "P", "Ga", "Ga", "Ga", "Ga", "Ga", "Ga", "As", "As", "As", "Ga", "P", "Ga", "P", "Ga", "P", "As", "Ga", "As", "Ga", "As", "Ga", "Ga", "P", "Ga", "P", "Ga", "P", "As", "Ga", "As", "Ga", "As", "Ga", "Ga", "P", "Ga", "P", "Ga", "P", "As", "Ga", "As", "Ga", "As", "Ga", "Ga", "P", "Ga", "P", "Ga", "P", "As", "As", "As", "Ga", "Ga", "Ga", "Ga", "Ga", "Ga", "P", "P", "P", "As", "As", "Ga", "As", "Ga", "Ga", "Ga", "Au", "Au", "Au", "Au", "Au", "Au", "Au", "Au", "Au", "Au", "Au", "Au", "Au", "Au", "Au", "Au", "Au", "Au", "Au", "Au", "Au", "Au", "Au", "Au", "Au", "Au", "Au", "Au", "Au", "Au", "Au", "Au", "Au", "Au", "Au", "Au", "Au", "Au", "Au", "Au"], "cartesian_positions_angstrom": [[-0.864, 3.3, -16.517], [-6.986, 3.309, -16.505], [-6.944, 0.552, -16.486], [-9.824, 3.392, -16.415], [-0.892, 0.544, -16.483], [-3.9, 3.325, -16.365], [-3.903, 0.556, -16.371], [-9.816, 0.597, -16.328], [-5.684, 4.669, -14.674], [-2.054, 4.675, -14.598], [-2.118, 2.062, -14.304], [-5.664, 2.062, -14.311], [-11.139, 2.192, -14.094], [-8.446, 2.212, -14.116], [-8.259, 5.062, -14.141], [-11.258, 5.043, -14.138], [-3.898, 5.842, -13.307], [-9.796, 2.698, -11.821], [-5.858, 2.682, -11.849], [-1.944, 2.694, -11.842], [-7.837, 4.155, -11.842], [-11.755, 4.163, -11.835], [-3.905, 4.114, -11.573], [-9.804, 1.366, -9.863], [-5.886, 1.39, -9.84], [-1.936, 1.391, -9.839], [-7.842, 5.611, -9.859], [-11.77, 5.616, -9.856], [-3.912, 5.642, -9.731], [-9.812, 2.724, -7.89], [-5.893, 2.737, -7.873], [-1.944, 2.738, -7.872], [-7.854, 4.167, -7.888], [-11.772, 4.168, -7.889], [-3.918, 4.162, -7.811], [-7.858, 0.042, -5.908], [-9.82, 1.391, -5.909], [-3.924, 0.057, -5.876], [-5.896, 1.391, -5.901], [0.01, 0.04, -5.909], [-1.953, 1.391, -5.901], [-7.861, 4.171, -3.931], [-9.826, 2.732, -3.931], [-3.93, 4.171, -3.931], [-5.896, 2.732, -3.931], [0.0, 4.171, -3.931], [-1.965, 2.732, -3.931], [-7.861, 0.049, -1.965], [-9.826, 1.39, -1.965], [-3.93, 0.049, -1.965], [-5.896, 1.39, -1.965], [0.0, 0.049, -1.965], [-1.965, 1.39, -1.965], [-7.861, 4.171, 0.0], [-9.826, 2.732, 0.0], [-3.93, 4.171, 0.0], [-5.896, 2.732, 0.0], [0.0, 4.171, 0.0], [-1.965, 2.732, 0.0], [-7.861, 0.049, 1.965], [-9.826, 1.39, 1.965], [-3.93, 0.049, 1.965], [-5.896, 1.39, 1.965], [0.0, 0.049, 1.965], [-1.965, 1.39, 1.965], [-7.861, 4.171, 3.931], [-9.826, 2.732, 3.931], [-3.93, 4.171, 3.931], [-5.896, 2.732, 3.931], [0.0, 4.171, 3.931], [-1.965, 2.732, 3.931], [-7.857, 0.04, 5.917], [-9.822, 1.392, 5.906], [-3.941, 0.04, 5.916], [-5.899, 1.398, 5.92], [-0.004, 0.06, 5.877], [-1.977, 1.393, 5.907], [-11.798, 4.16, 7.811], [-3.945, 4.175, 7.907], [-7.86, 4.173, 7.91], [-1.989, 2.742, 7.88], [-9.816, 2.741, 7.877], [-5.903, 2.723, 7.917], [-11.802, 5.665, 9.703], [-3.936, 5.61, 9.892], [-7.874, 5.609, 9.896], [-1.982, 1.414, 9.862], [-9.829, 1.409, 9.857], [-5.906, 1.358, 9.89], [-11.812, 4.182, 11.61], [-3.984, 4.172, 11.888], [-2.002, 2.744, 11.886], [-7.848, 4.153, 11.897], [-5.905, 2.659, 11.881], [-9.837, 2.732, 11.879], [-11.806, 0.445, 13.19], [-1.826, 1.745, 14.24], [-4.417, 4.968, 14.229], [-7.256, 2.139, 14.19], [-4.563, 2.126, 14.177], [-7.411, 4.977, 14.222], [-9.982, 1.736, 14.229], [-10.267, 4.472, 14.607], [-1.598, 4.481, 14.593], [-5.913, 0.514, 16.408], [-11.83, 0.363, 16.53], [-5.91, 3.32, 16.462], [-8.776, 3.131, 16.522], [-3.06, 3.122, 16.519], [-11.824, 3.095, 16.522], [-3.038, 0.378, 16.557], [-8.796, 0.381, 16.542], [-1.494, 4.514, 18.633], [-10.332, 4.522, 18.618], [-7.37, 4.562, 18.625], [-4.454, 4.549, 18.634], [-1.503, 1.738, 18.625], [-10.348, 1.741, 18.593], [-7.352, 1.783, 18.612], [-4.475, 1.771, 18.635], [-11.816, 3.131, 20.726], [-8.865, 3.144, 20.706], [-5.902, 3.159, 20.752], [-2.965, 3.135, 20.735], [-11.82, 0.346, 20.729], [-8.858, 0.378, 20.691], [-5.9, 0.379, 20.747], [-2.973, 0.357, 20.742], [-10.319, 1.762, 22.801], [-7.405, 1.775, 22.809], [-4.406, 1.76, 22.859], [-1.507, 1.749, 22.846], [-10.293, 4.536, 22.808], [-7.423, 4.548, 22.814], [-4.42, 4.539, 22.856], [-1.506, 4.53, 22.845]]}}], "notes_on_the_results": {"notes": ["the search could add or remove atoms at the chemical potentials given, as if from a reservoir, and the interface energy includes what that gained; had the two crystals been their only source, with pure elements left over or the alloy's proportions shifted, the same cells would give 0.80 J/m², or less if those elements reacted in turn"]}, "run_times": ["structure search with the learned potential PET-MAD, 5 runs (77 to 188 atoms): 513 to 915 s each on 16 vCPUs (AMD EPYC).", "r²SCAN relaxation in our DFT code, 4 runs (77 to 188 atoms): 49 to 518 s each on 16 vCPUs (AMD EPYC).", "r²SCAN single point in our DFT code (77 atoms): 321 s on 16 vCPUs (AMD EPYC).", "r²SCAN single point in our DFT code, 2 runs (136 to 165 atoms): 341 to 343 s each on 16 vCPUs (AMD EPYC).", "r²SCAN single point in our DFT code (188 atoms): 381 s on 60 vCPUs (Intel Xeon)."]}